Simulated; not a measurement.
{"formula": "La2InSn5", "space_group": "Pbam", "property": "optical response and colour of a metal", "method": {"name": "r²SCAN", "program": "dft", "known_error": "In our tests on 21 metals, its reflectance near 633 nm missed the measured one by 4 percentage points in the median, but by 19 to 28 in copper, TiN and AuAl₂, and in an earlier test by 38 in VN."}, "notes": ["The spectrum is that of independent particles, without local fields or spin–orbit coupling. The free electrons' damping isn't calculated, but taken as 0.1 eV. The transitions between bands are smeared by 0.1 eV, and their lifetimes, which would smooth peaks and dips, are left out.", "A reflectance is a flat surface's at normal incidence, and the colour is that of its mirror reflection in daylight. They and ε are means over polarisations. The film is free-standing and has that mean ε, and the sunlight is AM1.5G. The sphere is far smaller than the wavelength, and a value for a range is a mean over photon energy.", "r²SCAN misplaces the f levels of La, so the transitions from or to them are unreliable.", "The lowest plasmon is taken as the first energy at which ε₁ rises through zero with an ε₂ under 2, or under 5 if that zero is sharp. The strongest peak of energy loss can lie far higher. Over 8 eV ε₁ often grazes zero, so the plasmon can be many eV wide, and another zero could have counted. Its energy hasn't been tested against measurement."], "structure": {"cell": {"a": 6.762, "b": 13.558, "c": 4.808}, "sites": [["La", "4g", 0.2412, 0.3721, 0], ["In", "2b", 0, 0, 0.5], ["Sn", "2d", 0, 0.5, 0.5], ["Sn", "4g", 0.2427, 0.122, 0], ["Sn", "4h", 0.0087, 0.7505, 0.5]], "relaxed_in": "r²SCAN", "starting_structure": "a guess, made by putting other elements into another crystal's structure, and relaxing or resizing it with learned potentials"}, "values": {"unscreened_plasma_energy_of_free_electrons_eV": 5.17, "polarisation_of_plasmon_and_onset": "none, as they are those of the mean ε", "lowest_plasmon_eV": 13.16, "interband_onset_eV": null, "reflectance_percent": {"450 nm": 66, "550 nm": 71, "633 nm": 72, "650 nm": 72}, "permittivity_at_633_nm": {"ε1": -16, "ε2": 21}, "interband_ε2": {"0.5 eV": 111, "0.75 eV": 81, "1 eV": 63, "1.25 eV": 40, "1.5 eV": 29, "2 eV": 21, "3 eV": 11, "5 eV": 6.4}, "plasmonic_quality_−ε1/ε2_at_633_nm": 0.78, "colour_CIELAB": {"L*": 87, "a*": 0, "b*": 4, "C*": 4}, "sunlight_absorbed_by_an_opaque_piece_percent": 25, "daylight_through_a_10_nm_film_percent": 20, "width_of_hyperbolic_range_eV": 0.0, "absorption_of_a_small_sphere_in_water_um2_per_um3": {"400 to 700 nm": 14, "700 to 1350 nm": 2.6}, "mean_interband_ε2_from_800_to_2500_nm": 61}, "ground_state": {"method": "r²SCAN", "program": "dft", "energy_above_hull_meV_per_atom": 0, "magnetic_order": "none"}, "notes_on_the_results": {"notes": ["With the transitions between bands, the lowest plasmon lies at 13.16 eV, where the mean ε₁ rises through zero and ε₂, with the free electrons' part, is 0.23.", "The mean ε₂ of the transitions between bands is already over 1 at 0.3 eV, the lowest energy that is looked at, so no onset is given. A clear window, in which it stays under 1 just above the plasmon, is looked for only where the plasmon lies under 5 eV.", "The absorption of a small sphere of it in water has no strong, clear peak between 0.5 and 5 eV, but rises to 83 μm² per μm³ by 5 eV. The sphere's plasmon needs ε₁ near −3.5 and a small ε₂."]}, "run_times": {"this_property": ["r²SCAN single point with independent-particle optics (16 atoms, 140 k-points, 70-point k-mesh for the optics, 276 bands, k·p interpolation between the k-points): 2.4 min on 16 vCPUs (Intel Xeon)."]}}